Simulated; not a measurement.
{"formula": "Ba3Au3P2", "space_group": "Cmcm", "property": "Mössbauer parameters", "of": {"nucleus": "197Au"}, "method": {"name": "r²SCAN+rVV10", "program": "dft", "known_error": "Those of linear gold(I) were 11 to 38% too small, and those of square-planar gold(III) up to 1.9 mm/s off, most of all where the measured one is near zero."}, "notes": ["Spin–orbit coupling is left out, which can move the gradients at and beside Au. In our tests it moved some heavy elements' by next to nothing, and Bi's in Bi₂Se₃ by over half.", "The line was fitted to shifts from −1.47 to +2.45 mm/s, so one outside that range may be further off."], "structure": {"cell": {"a": 4.368, "b": 12.009, "c": 17.313}, "sites": [["Ba", "4c", 0, 0.1099, 0.25], ["Ba", "8f", 0, 0.3646, 0.0891], ["Au", "4c", 0, 0.8329, 0.25], ["Au", "8f", 0, 0.0836, 0.0596], ["P", "8f", 0, 0.356, 0.6043]], "relaxed_in": "r²SCAN+rVV10", "starting_structure": "a calculated one from the Alexandria database"}, "values": {"sites": {"Au1": {"isomer_shift_mm_per_s": null, "quadrupole_splitting_mm_per_s": 0.94, "Vzz_1e21_V_per_m2": 8.68, "asymmetry": 0.31, "Vzz_axis": "along a"}, "Au2": {"isomer_shift_mm_per_s": null, "quadrupole_splitting_mm_per_s": 5.98, "Vzz_1e21_V_per_m2": 53.1, "asymmetry": 0.62, "Vzz_axis": "at 89° to its shortest bond (to P)"}}}, "ground_state": {"method": "r²SCAN+rVV10", "program": "dft", "energy_above_hull_meV_per_atom": 68, "magnetic_order": "none"}, "notes_on_the_results": {"notes": ["The parameters are for atoms at rest. Velocities are for the γ ray of 77.3 keV. The splitting has the sign of eQVzz, for the ground level's tabulated quadrupole moment Q of +547 mb (Stone, IAEA, INDC(NDS)-0833, 2021). A site's number counts its element's sites in the structure's order.", "At Au1 the isomer shift comes out as +7.75 mm/s.", "At Au2 the isomer shift comes out as +4.33 mm/s.", "By Löwdin's projections in the DFT code, Au1's d orbitals hold 9.76 electrons, and dxy + dx²−y² − (dxz + dyz)/2 − dz² is −0.01, with z along the axis of Vzz; Au2's d orbitals hold 9.61 electrons, and dxy + dx²−y² − (dxz + dyz)/2 − dz² is −0.07, with z along the axis of Vzz. These counts move charge from anions to cations, so they compare only between sites with like neighbours, and to about 0.03 electron. A positive imbalance makes Vzz more positive, but uneven p orbitals, which aren't counted, often outweigh it.", "The isomer shift is against a source in Pt, from the density at the nucleus by a straight line that is fitted to the measured shifts of 12 sites. It misses those by nearly a fifth of their range, so the shift isn't given as a value."]}, "run_times": {"this_property": ["r²SCAN+rVV10 single point with electric field gradients (16 atoms, 480 k-points): 5.2 min on 4 vCPUs (Intel Xeon).", "r²SCAN+rVV10 single point with electric field gradients on a coarser k-mesh as a check (16 atoms, 192 k-points): 2.7 min on 4 vCPUs (Intel Xeon).", "r²SCAN+rVV10 single point (16 atoms, 192 k-points): 33 s on 16 vCPUs (Intel Xeon).", "Together these used 40 vCPU-minutes."]}}